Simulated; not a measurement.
{"formula": "HfS2", "space_group": "R-3m", "property": "band gap under pressure", "method": {"name": "r²SCAN+rVV10, from cells of slightly less and more volume with the shape and atoms relaxed, at 0 K", "program": "dft", "known_error": "In our tests of r²SCAN on nine mostly stiff crystals without moments, the gap's dE/d ln V was on average 1.0 eV from the measured one and its dE/dP 7 meV per GPa, though a soft crystal's error per GPa can be many times that."}, "notes": ["Its molecules, chains or layers are only weakly bound to one another, so the modulus, and any slope per GPa, is rough.", "The slopes leave out spin–orbit coupling, which can change them.", "The remaining notes are on the crystal's structure and ground state.", "The gap in r²SCAN+rVV10 is typically 20 to 30% too narrow, by our tests."], "values": {"gap_slope_with_pressure_meV_per_GPa": -164, "gap_slope_with_log_volume_eV": 4.73, "least_direct_gap_slope_with_log_volume_eV": 1.89, "hydrostatic_bulk_modulus_GPa": 28.8}, "measured": ["Measured on HfS2 (P-3m1): bulk modulus 31.9 GPa."], "structure": {"cell": {"a": 3.632, "c": 35.655}, "sites": [["Hf", "6c", 0, 0, 0.0824], ["S", "6c", 0, 0, 0.2106], ["S", "6c", 0, 0, 0.3755]], "relaxed_in": "r²SCAN+rVV10", "starting_structure": "a calculated one from the Alexandria database"}, "ground_state": {"method": "r²SCAN+rVV10", "program": "dft", "energy_above_hull_meV_per_atom": 0, "band_gap_eV": 1.29, "band_gap_with_spin_orbit_eV": 1.29, "magnetic_order": "none"}, "notes_on_the_results": {"notes": ["With 2% less and more volume (steps of 0.02 in ln V), and the shape and atoms relaxed, the pressure changes by +0.65 and −0.50 GPa, which is a bulk modulus of 28.8 GPa. Each 1% of volume changes a by 0.12% and c by 0.77%.", "The r²SCAN+rVV10 gap changes by −96 meV when squeezed and by +93 meV when stretched, so dE/d ln V is 4.73 eV and dE/dP is −163.9 meV per GPa.", "The least direct gap changes by −39 meV when squeezed and by +37 meV when stretched, so its dE/d ln V is 1.89 eV and its dE/dP is −65.5 meV per GPa."]}, "run_times": {"this_property": ["r²SCAN+rVV10 relaxation in a fixed cell, 5 runs (6 atoms, 338 k-points): from 5 s (3 steps) to 8 s (2 steps) on 16 vCPUs (AMD EPYC), summing to 33 s.", "r²SCAN+rVV10 single point with band energies, 3 runs (6 atoms, 100 k-points): from 5 s (bands at 24 k-points) to 7 s (bands at 23 k-points) on 4 vCPUs, summing to 17 s.", "Together these used 9.9 vCPU-minutes."]}}